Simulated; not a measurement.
{"formula": "C2H10Cl2N2O", "space_group": "P2_1/c", "property": "electric field gradients and quadrupole couplings", "method": {"name": "r²SCAN+rVV10", "program": "dft", "known_error": "In our tests on 74 crystals, 83 quadrupole couplings of various elements lay typically 10% from the measured ones, and within 25% four times in five, though small ones can be far off."}, "notes": ["The gradients are for atoms at rest. Vzz is the tensor's principal value of largest size. A coupling is the size of eQVzz/h, for the isotope's tabulated quadrupole moment Q (Stone, IAEA, INDC(NDS)-0833, 2021). A site's number counts its element's sites in the structure's order.", "Our tests had no ²H, and no ¹⁴N in a molecule. Where water or a CH₃, NH₃ or NH₄ group turns, a measured coupling is an average, and can be far smaller.", "The remaining notes are on the crystal's structure and ground state.", "In a crystal of molecules, the gap in r²SCAN+rVV10 was typically 35 to 45% narrower than by G₀W₀ in our tests."], "caution": "Some of these results are doubtful; see the notes after them.", "values": {"sites": {"C1": {"Vzz_1e21_V_per_m2": 4.71, "asymmetry": 0.16}, "C2": {"Vzz_1e21_V_per_m2": 3.94, "asymmetry": 0.42}, "H1": {"Vzz_1e21_V_per_m2": 2.56, "asymmetry": 0.08, "isotope": "2H", "quadrupole_coupling_size_MHz": 0.177, "highest_NQR_line_MHz": 0.136}, "H2": {"Vzz_1e21_V_per_m2": 2.25, "asymmetry": 0.11, "isotope": "2H", "quadrupole_coupling_size_MHz": 0.155, "highest_NQR_line_MHz": 0.121}, "H3": {"Vzz_1e21_V_per_m2": 1.96, "asymmetry": 0.11, "isotope": "2H", "quadrupole_coupling_size_MHz": 0.136, "highest_NQR_line_MHz": 0.105}, "H4": {"Vzz_1e21_V_per_m2": 2.6, "asymmetry": 0.08, "isotope": "2H", "quadrupole_coupling_size_MHz": 0.18, "highest_NQR_line_MHz": 0.138}, "H5": {"Vzz_1e21_V_per_m2": 2.65, "asymmetry": 0.09, "isotope": "2H", "quadrupole_coupling_size_MHz": 0.183, "highest_NQR_line_MHz": 0.141}, "H6": {"Vzz_1e21_V_per_m2": 2.4, "asymmetry": 0.09, "isotope": "2H", "quadrupole_coupling_size_MHz": 0.166, "highest_NQR_line_MHz": 0.128}, "H7": {"Vzz_1e21_V_per_m2": 2.23, "asymmetry": 0.08, "isotope": "2H", "quadrupole_coupling_size_MHz": 0.154, "highest_NQR_line_MHz": 0.119}, "H8": {"Vzz_1e21_V_per_m2": 2.14, "asymmetry": 0.1, "isotope": "2H", "quadrupole_coupling_size_MHz": 0.148, "highest_NQR_line_MHz": 0.114}, "H9": {"Vzz_1e21_V_per_m2": 2.61, "asymmetry": 0.07, "isotope": "2H", "quadrupole_coupling_size_MHz": 0.181, "highest_NQR_line_MHz": 0.139}, "H10": {"Vzz_1e21_V_per_m2": 3.49, "asymmetry": 0.16, "isotope": "2H", "quadrupole_coupling_size_MHz": 0.241, "highest_NQR_line_MHz": 0.19}, "O": {"Vzz_1e21_V_per_m2": -15.8, "asymmetry": 0.95, "isotope": "17O", "quadrupole_coupling_size_MHz": 9.78, "highest_NQR_line_MHz": 2.61}, "N1": {"Vzz_1e21_V_per_m2": 8.55, "asymmetry": 0.1, "isotope": "14N", "quadrupole_coupling_size_MHz": 4.22, "highest_NQR_line_MHz": 3.27}, "N2": {"Vzz_1e21_V_per_m2": 7.48, "asymmetry": 0.33, "isotope": "14N", "quadrupole_coupling_size_MHz": 3.7, "highest_NQR_line_MHz": 3.08}, "Cl1": {"Vzz_1e21_V_per_m2": 4.94, "asymmetry": 0.28, "Vzz_axis": "at 19° to the line to its nearest atom, an H", "isotope": "35Cl", "quadrupole_coupling_size_MHz": 9.77, "highest_NQR_line_MHz": 4.95}, "Cl2": {"Vzz_1e21_V_per_m2": -5.39, "asymmetry": 0.43, "Vzz_axis": "at 90° to the line to its nearest atom, an H", "isotope": "35Cl", "quadrupole_coupling_size_MHz": 10.7, "highest_NQR_line_MHz": 5.49}}}, "structure": {"cell": {"a": 10.188, "b": 8.414, "c": 7.427, "beta": 103.14}, "sites": [["C", "4e", 0.1961, 0.0381, 0.0726], ["C", "4e", 0.2822, 0.1146, 0.9562], ["H", "4e", 0.1168, 0.1191, 0.0919], ["H", "4e", 0.1243, 0.0199, 0.3937], ["H", "4e", 0.1394, 0.6661, 0.8085], ["H", "4e", 0.1515, 0.5719, 0.5088], ["H", "4e", 0.2202, 0.1213, 0.8156], ["H", "4e", 0.2565, 0.6019, 1.0022], ["H", "4e", 0.3262, 0.0946, 0.3335], ["H", "4e", 0.3476, 0.5945, 0.7483], ["H", "4e", 0.3709, 0.0426, 0.9518], ["H", "4e", 0.4101, 0.2343, 0.6013], ["O", "4e", 0.3207, 0.2277, 0.5177], ["N", "4e", 0.1943, 0.5673, 0.8762], ["N", "4e", 0.2784, 0.5042, 0.7606], ["Cl", "4e", 0.0353, 0.6719, 0.1497], ["Cl", "4e", 0.4235, 0.6889, 0.1922]], "relaxed_in": "r²SCAN+rVV10", "starting_structure": "a measured one from the Crystallography Open Database"}, "ground_state": {"method": "r²SCAN+rVV10", "program": "dft", "energy_above_hull_meV_per_atom": 221, "magnetic_order": "none"}, "notes_on_the_results": {"notes": ["By Löwdin's projections, Cl1's p orbital along the axis of Vzz holds 1.80 electrons, and the two across it 1.94 each on average; Cl2's p orbital along the axis of Vzz holds 1.96 electrons, and the two across it 1.85 each on average. These counts move charge from anions to cations, so they compare only between sites with like neighbours, and to about 0.03 electron. In our tests an imbalance of under 0.2 electron followed the gradient poorly.", "Where the asymmetry is near 1, Vzz's sign and axis say little."]}, "run_times": {"this_property": ["r²SCAN+rVV10 single point with electric field gradients (68 atoms, 60 k-points): 35 s on 16 vCPUs (Intel Xeon).", "r²SCAN+rVV10 single point (68 atoms, 60 k-points): 27 s on 16 vCPUs (AMD EPYC).", "Together these used 17 vCPU-minutes."]}}